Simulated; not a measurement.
{"formula": "ZnWO4", "space_group": "P2/c", "property": "point defect", "of": {"defect": "Zn on W's site"}, "method": {"name": "DD-RSH-CAM supercell at one k-point, with the atoms held where r²SCAN left them after a search in PBEsol, and corrected for its size", "program": "VASP 6.6.1, with our DFT code for the band gap and the permittivities, and pydefect 0.10.1 for the correction", "known_error": "This sort of defect wasn't checked systematically, but donors' levels deeper than 0.1 eV were 0.4 eV from measured ones on average, and anion vacancies' 0.2 eV."}, "notes": ["Charges from +4 to −4 were calculated, in a supercell of 96 atoms whose images lie 11.0 Å apart. There, at one mean-value k-point, away from Γ, VASP relaxed 36 defect structures with PBEsol, and then, with r²SCAN, the best at each charge that the defect held. A relaxation stops, often at its first step in the second functional, once it is predicted to gain under 4 meV more in the first or 8 meV in the second, and that gain is counted. One that runs out of steps may have up to 50 meV left. The size correction (after Kumagai and Oba) uses a static permittivity of 14 to 22 by axis.", "Each charge's spin was chosen in PBEsol, at a k-point that splits degenerate levels, so a higher one may be the true one. Only the nearest neighbours are listed, so longer bonds may be left out.", "The remaining notes are on the crystal's structure and ground state.", "In a wide-gap oxide of Ti, V, Nb, Ta, Mo or W, the gap in r²SCAN is typically 0 to 15% below the measured edge of absorption, by our tests."], "caution": "Some of these results are doubtful; see the notes after them.", "structure": {"cell": {"a": 4.675, "b": 5.725, "c": 4.912, "beta": 90.56}, "sites": [["Zn", "2e", 0, 0.1795, 0.25], ["W", "2f", 0.5, 0.683, 0.25], ["O", "4g", 0.2438, 0.124, 0.5969], ["O", "4g", 0.2832, 0.394, 0.0635]], "relaxed_in": "r²SCAN", "starting_structure": "a measured one from the Crystallography Open Database"}, "values": {"host_band_gap_eV": 5.48, "stable_charges": null, "transition_levels": [{"charges": "+3/+1", "above_valence_band_eV": null, "below_conduction_band_eV": null}, {"charges": "+1/-1", "above_valence_band_eV": null, "below_conduction_band_eV": null}, {"charges": "-1/-2", "above_valence_band_eV": null, "below_conduction_band_eV": null}, {"charges": "-2/-3", "above_valence_band_eV": null, "below_conduction_band_eV": null}, {"charges": "-3/-4", "above_valence_band_eV": null, "below_conduction_band_eV": null}]}, "ground_state": {"method": "r²SCAN", "program": "our DFT code", "energy_above_hull_meV_per_atom": 0, "magnetic_order": "none"}, "notes_on_the_results": {"notes": ["VASP then ran DD-RSH-CAM on ten of the defect's structures and on the perfect cell, with the atoms held. Those are the states that were stable in r²SCAN or might become so, and the hybrid hasn't tested any other charge. The valence-band top is the perfect cell's highest level, moved by r²SCAN's step from its k-point to the true top, and the gap of 5.5 eV is DD-RSH-CAM's by our DFT code. These values leave out spin–orbit coupling, which hardly changes the ground state's gap. DD-RSH-CAM's share of exact exchange falls from 100% at short range to 20% at long range, which is the inverse of the crystal's electronic permittivity, and is half way between at 0.3 Å. Where a band edge is made of d levels whose shell isn't full, DD-RSH-CAM's gap can be far too wide: by 1 to 3 eV in the monoxides from MnO to NiO (Liu et al., 2020, J. Phys.: Condens. Matter 32, 015502). In our tests it is 0.7 eV too wide in TiO₂, whose shell is empty, and in LiCoO₂, whose cobalt has no moment, it is 6.5 eV where HSE06 gives 4.2.", "The study in r²SCAN has these doubts. The closed shell at a charge of 0 came out unstable beside a stable open one, from whose structure it wasn't started. So a lower form or spin of it may have been missed, and its energy and levels aren't settled. By this method a hole also traps itself in the perfect crystal, by 0.41 eV, so no more than the rest of its depth binds it to the defect. The hybrid ran only on its structures, so a level beside a charge of 0 isn't settled here either.", "As the Fermi level rises through the gap, the defect's charge seems to go from +3 to +1, then −1, then −2, then −3, then −4. (+3/+1) isn't settled, and came out 1.29 eV above the valence-band top and 4.19 eV below the conduction-band bottom. It takes more than one electron at once (negative U), and there the charge +2 lies 2.55 eV higher. (+1/−1) isn't settled, and came out 1.83 eV above the valence-band top and 3.66 eV below the conduction-band bottom. It takes more than one electron at once (negative U), and there the charge 0 lies 1.06 eV higher. (−1/−2) isn't settled, and came out 2.48 eV above the valence-band top and 3.01 eV below the conduction-band bottom. (−2/−3) isn't settled, and came out 3.62 eV above the valence-band top and 1.86 eV below the conduction-band bottom. (−3/−4) isn't settled, and came out 3.80 eV above the valence-band top and 1.68 eV below the conduction-band bottom.", "Counting from the valence-band top, the study from r²SCAN's energies, in HSE06's gap of 4.4 eV, has (+3/+2) at 0.25 eV; (+2/+1) at 0.30 eV; (+1/−1) at 1.62 eV; (−1/−2) at 1.89 eV; (−2/−3) unsettled at 2.40 eV; (−3/−4) at 2.72 eV. That puts (+3/+2) 4.13 eV, (+2/+1) 4.08 eV, (+1/−1) 2.77 eV, (−1/−2) 2.50 eV and (−3/−4) 1.67 eV below HSE06's conduction-band bottom. That study's energy at a charge of −3 isn't plain r²SCAN's, whose self-interaction tends to spread a carrier. The trapped hole's energy is taken from its orbital, as calculated in the same structure without that carrier. Not all of that study's levels are settled.", "At a charge of −4, it has 4 O at 1.88 to 2.12 Å, where W had 6 O at 1.79 to 2.14 Å (of which 2 O are now 2.56 Å away), and lies 0.3 Å off the site. At a charge of −3, with one unpaired electron and 88% of the atoms' spin on one O, it has 4 O at 1.87 to 2.08 Å, where W had 6 O at 1.79 to 2.14 Å (of which 2 O are now 2.42 to 2.51 Å away). At a charge of −2, with two unpaired electrons and 88% of the atoms' spin on two O, it has 6 O at 1.99 to 2.26 Å, where W had 6 O at 1.79 to 2.14 Å. At a charge of −1, with one unpaired electron and 92% of the atoms' spin on two O, it has 5 O at 1.93 to 2.01 Å, where W had 6 O at 1.79 to 2.14 Å (of which 1 O is now 2.54 Å away), and lies 0.5 Å off the site, and one O atom has moved 1.7 Å off its site. At a charge of +1, with one unpaired electron and 82% of the atoms' spin on four O, it has 5 O at 1.87 to 1.98 Å, where W had 6 O at 1.79 to 2.14 Å (of which 1 O is now 2.60 Å away), and lies 0.6 Å off the site, and one O atom has moved 1.8 Å off its site.", "At a charge of +3, DD-RSH-CAM leaves a force of 5.1 eV/Å, net of any in the perfect cell, on an atom, so that state might gain up to some tenths of an eV by relaxing. With self-interaction taken out, the study in r²SCAN traps a hole 2.72 eV from the valence-band top, at a charge of −3. Methods can differ by half an eV or more on such a carrier, even on one structure.", "At a charge of +3 the host's own atoms have taken moments in the hybrid, which the runs without spin lack. That can make it far too stable, so these levels and energies can't be trusted.", "The remaining notes are on the crystal's structure and ground state.", "Learned potentials relaxed some other structures of this formula and put them higher, and DFT didn't calculate them, so one may still be lower."]}, "run_times": {"this_property": ["Our DFT code, r²SCAN DFPT permittivity and Born charges with their ground state (12 atoms, 72 k-points, further k-points of its own for the field's response): 13 s on 4 vCPUs (Intel Xeon 6975P-C).", "Our DFT code, RPA@r²SCAN dielectric matrix at one q-point with its ground state (12 atoms, 4 k-points, 1,180 empty bands, 150 eV screening cutoff): 11 s on 16 vCPUs (AMD EPYC).", "Our DFT code, DD-RSH-CAM single point (12 atoms, 48 k-points): 24 s on 16 vCPUs (AMD EPYC).", "Our DFT code, DD-RSH-CAM's screened stand-in single point with band energies (12 atoms, 48 k-points, bands at 5 k-points): 52 s on 16 vCPUs (AMD EPYC).", "Our DFT code, r²SCAN single point (12 atoms, 72 k-points): 9 s on 4 vCPUs (Intel Xeon Platinum 8259CL).", "Our DFT code, HSE06 single point with band energies (12 atoms, 48 k-points, bands at 5 k-points): 36 s on 16 vCPUs (AMD EPYC).", "Our DFT code, r²SCAN single point with band energies (12 atoms, 160 k-points, bands at 4 k-points): 10 s on 4 vCPUs (Intel Xeon 6975P-C).", "Our DFT code, r²SCAN DFPT Γ-point phonons, permittivity and Born charges with their ground state (12 atoms, 72 k-points, further k-points of its own for the field's response): 55 s on 4 vCPUs (Intel Xeon 6975P-C).", "pydefect, finite-size charge corrections, 55 runs: 2 to 4 s each on 4 vCPUs, summing to 2.1 min.", "Its runs, timed or not, include those on the perfect crystal, and the semilocal search for the defect's structures."]}}